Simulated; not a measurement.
{"formula": "Rb3CmV2O8", "space_group": "P-3m1", "property": "band gap", "method": {"name": "HSE06, without phonons or spin–orbit coupling, but for the values that name the coupling", "program": "dft", "known_error": "We have no test on such magnets, and in our tests on four magnetic dioxides of actinides HSE06 missed the measured gap by 0.3 eV on average."}, "notes": ["Whether the gap is direct is judged in the zone of the magnetic cell, which is twice as large as the crystal's primitive cell and folds its bands.", "That is with the moments along c, and is only an estimate, since a magnet's band edges may be other states in the two methods.", "The remaining notes are on the crystal's structure and ground state.", "Nearly all the compounds of Cm from which the hull is built are copies of like elements' compounds, so a missing competing phase is likelier than usual.", "r²SCAN can choose the wrong magnetic order, or give one to a crystal that really has none."], "structure": {"cell": {"a": 6.078, "c": 7.886}, "sites": [["Rb", "1a", 0, 0, 0], ["Rb", "2d", "1/3", "2/3", 0.3042], ["Cm", "1b", 0, 0, 0.5], ["V", "2d", "1/3", "2/3", 0.751], ["O", "2d", "1/3", "2/3", 0.9599], ["O", "6i", 0.1782, 0.8218, 0.6755]], "relaxed_in": "r²SCAN", "starting_structure": "a guess, made by putting other elements into another crystal's structure, with its cell estimated from like compounds, by learned potentials and a fit to DFT's volumes"}, "values": {"band_gap_eV": 4.6, "gap_type": "indirect", "least_direct_gap_eV": 4.79, "band_gap_with_spin_orbit_eV": 4.08}, "ground_state": {"method": "r²SCAN", "program": "dft", "energy_above_hull_meV_per_atom": 0, "band_gap_eV": 3.06, "band_gap_with_spin_orbit_eV": 2.54, "magnetic_order": "antiferromagnetic"}, "notes_on_the_results": {"notes": ["The gap with spin–orbit coupling is HSE06's, less the 0.52 eV that the coupling takes from the gap in r²SCAN on this structure."]}, "run_times": {"this_property": ["HSE06 single point with band energies (28 atoms, 12 k-points, bands at 5 k-points, spin-polarised): 8.8 min on 16 vCPUs (Intel Xeon)."]}}